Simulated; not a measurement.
{"material": "amorphous Sm₀.₉Nb₀.₁O₁.₁₆N₀.₂₉ on GaN", "family": "amorphous insulators on GaN and silicon carbide", "design": {"channel": "GaN", "host": "Sm", "guest": "Nb", "share": 0.1, "nitrogen": 0.2}, "what": "one periodic stack of amorphous Sm₀.₉Nb₀.₁O₁.₁₆N₀.₂₉ and GaN(0001), with two interfaces", "formula": "Ga120Nb4Sm38H18N134O55", "method": "Quenched from the melt with the learned potential PET-MAD, and partly relaxed in r²SCAN (our DFT code) with the channel's inner planes held. The barriers use this stack's line-up, HSE06 edges for the channel, and dielectric-dependent PBE0 edges for the vibrating glass. The channel is two mirrored halves, whose backs are capped with hydrogen and face each other across a gap.", "check_against_measurements": {"summary": "Barriers for holes were compared with 18 photoemission values from three groups, mostly of simple oxides on GaN. A change of insulator within one group's values was 0.63 eV off, against 1.03 eV for predicting no change, but among the metal oxides alone it was hardly better than predicting no change. Barriers for electrons failed the same check (1.6 eV off, no better than no change), and oxynitrides, the interface's own dipole and the other properties are unchecked.", "properties": {"barrier for holes": {"bar": "missed, with an error in a change of 0.63 eV, where 0.5 was allowed and predicting no change gives 1.03", "least_change_taken_as_resolved": "0.65 eV"}}, "failed": {"barrier for electrons": "an error in a change of 1.63 eV, against a bar of 0.50 and 1.60 for predicting no change"}}, "known_limit": "Against 12 measured cases on GaN and SiC, ten of this method's conduction edges were within about 0.8 eV, as often high as low. MgO's was about 3 eV too low, and that of an oxide of Al and Ti 1.5 eV too high. So a change in the barrier for electrons between insulators was no better than predicting none. Where our DFT code holds a lanthanide's 4f shell in the core, it uses pslibrary's PAW files with an added f projector. That projector was set by agreement with VASP, so a repeat in VASP isn't wholly independent.", "caveats": ["The learned potential treated Sm as Y. DFT has Sm with its 4f shell in the core, so the edges leave out any 4f levels.", "By our own rule, a cell is partly crystallised if its cations' strongest Bragg peak is over half a perfect crystal's. Glassy ones have 0.15 to 0.4 of it, and some lie between.", "The hybrid's gaps of these glasses can miss those of real films by about 2 eV either way. Silica's is 9.9 eV against a measured 8.9 (Afanas'ev and Stesmans, 2000), and MgO's barriers on GaN are 2.3 eV for holes and 0.1 for electrons, against a measured 1.2 and 2.8 (Supardan and colleagues, 2019)."], "quench_ps": 13.8, "partly_crystallised": false, "strongest_bragg_peak_of_the_cations": 0.322, "barriers_ev": {"electrons": 1.643, "holes": -0.946}, "r2scan_gap_at_one_k_point_ev": 1.445, "largest_force_left_ev_angstrom": 0.074, "structure_from_learned_potential": {"lattice_angstrom": [[9.567, 5.524, 0.0], [-9.567, 5.524, 0.0], [0.0, 0.0, 47.023]], "sites_fractional": [["Ga", 0.0133, 0.4984, 0.5992], ["Ga", 0.1673, 0.8347, 0.5994], ["Ga", 0.9992, 0.0059, 0.59], ["Ga", 0.1652, 0.3525, 0.5977], ["Ga", 0.315, 0.6454, 0.5967], ["Ga", 0.3424, 0.1755, 0.5983], ["Ga", 0.5003, 0.5065, 0.5965], ["Ga", 0.6662, 0.8368, 0.5955], ["Ga", 0.487, 0.9826, 0.5967], ["Ga", 0.6815, 0.3238, 0.5988], ["Ga", 0.835, 0.6653, 0.5977], ["Ga", 0.8242, 0.183, 0.5963], ["N", 0.1648, 0.6725, 0.5828], ["N", 0.329, 0.0024, 0.5844], ["N", 0.1701, 0.1772, 0.5866], ["N", 0.3344, 0.4955, 0.5805], ["N", 0.4892, 0.8177, 0.5832], ["N", 0.5127, 0.3404, 0.5855], ["N", 0.6707, 0.6698, 0.5833], ["N", 0.8335, 0.0112, 0.5833], ["N", 0.6487, 0.1498, 0.5806], ["N", 0.8419, 0.5007, 0.5851], ["N", 0.0013, 0.8376, 0.5841], ["N", 0.9957, 0.3308, 0.5813], ["Ga", 0.1661, 0.6673, 0.5416], ["Ga", 0.3332, 1.0, 0.5423], ["Ga", 0.1697, 0.1706, 0.5416], ["Ga", 0.334, 0.5001, 0.5403], ["Ga", 0.4978, 0.8311, 0.5416], ["Ga", 0.5032, 0.335, 0.5427], ["Ga", 0.667, 0.6666, 0.5417], ["Ga", 0.8315, 0.0021, 0.5408], ["Ga", 0.6641, 0.1647, 0.5405], ["Ga", 0.8349, 0.4994, 0.5426], ["Ga", 0.0004, 0.8316, 0.5413], ["Ga", 0.9995, 0.3332, 0.5407], ["N", 0.0, 0.5, 0.5278], ["N", 0.1667, 0.8333, 0.5278], ["N", 0.0, 0.0, 0.5278], ["N", 0.1667, 0.3333, 0.5278], ["N", 0.3333, 0.6667, 0.5278], ["N", 0.3333, 0.1667, 0.5278], ["N", 0.5, 0.5, 0.5278], ["N", 0.6667, 0.8333, 0.5278], ["N", 0.5, 0.0, 0.5278], ["N", 0.6667, 0.3333, 0.5278], ["N", 0.8333, 0.6667, 0.5278], ["N", 0.8333, 0.1667, 0.5278], ["Ga", 0.0, 0.5, 0.4862], ["Ga", 0.1667, 0.8333, 0.4862], ["Ga", 0.0, 0.0, 0.4862], ["Ga", 0.1667, 0.3333, 0.4862], ["Ga", 0.3333, 0.6667, 0.4862], ["Ga", 0.3333, 0.1667, 0.4862], ["Ga", 0.5, 0.5, 0.4862], ["Ga", 0.6667, 0.8333, 0.4862], ["Ga", 0.5, 0.0, 0.4862], ["Ga", 0.6667, 0.3333, 0.4862], ["Ga", 0.8333, 0.6667, 0.4862], ["Ga", 0.8333, 0.1667, 0.4862], ["N", 0.1667, 0.6667, 0.4726], ["N", 0.3333, 1.0, 0.4726], ["N", 0.1667, 0.1667, 0.4726], ["N", 0.3333, 0.5, 0.4726], ["N", 0.5, 0.8333, 0.4726], ["N", 0.5, 0.3333, 0.4726], ["N", 0.6667, 0.6667, 0.4726], ["N", 0.8333, 1.0, 0.4726], ["N", 0.6667, 0.1667, 0.4726], ["N", 0.8333, 0.5, 0.4726], ["N", 0.0, 0.8333, 0.4726], ["N", 1.0, 0.3333, 0.4726], ["Ga", 0.1667, 0.6667, 0.431], ["Ga", 0.3333, 1.0, 0.431], ["Ga", 0.1667, 0.1667, 0.431], ["Ga", 0.3333, 0.5, 0.431], ["Ga", 0.5, 0.8333, 0.431], ["Ga", 0.5, 0.3333, 0.431], ["Ga", 0.6667, 0.6667, 0.431], ["Ga", 0.8333, 1.0, 0.431], ["Ga", 0.6667, 0.1667, 0.431], ["Ga", 0.8333, 0.5, 0.431], ["Ga", 0.0, 0.8333, 0.431], ["Ga", 1.0, 0.3333, 0.431], ["N", 0.0, 0.5, 0.4174], ["N", 0.1667, 0.8333, 0.4174], ["N", 0.0, 0.0, 0.4174], ["N", 0.1667, 0.3333, 0.4174], ["N", 0.3333, 0.6667, 0.4174], ["N", 0.3333, 0.1667, 0.4174], ["N", 0.5, 0.5, 0.4174], ["N", 0.6667, 0.8333, 0.4174], ["N", 0.5, 0.0, 0.4174], ["N", 0.6667, 0.3333, 0.4174], ["N", 0.8333, 0.6667, 0.4174], ["N", 0.8333, 0.1667, 0.4174], ["Ga", 0.0, 0.5, 0.3758], ["Ga", 0.1667, 0.8333, 0.3758], ["Ga", 0.0, 0.0, 0.3758], ["Ga", 0.1667, 0.3333, 0.3758], ["Ga", 0.3333, 0.6667, 0.3758], ["Ga", 0.3333, 0.1667, 0.3758], ["Ga", 0.5, 0.5, 0.3758], ["Ga", 0.6667, 0.8333, 0.3758], ["Ga", 0.5, 0.0, 0.3758], ["Ga", 0.6667, 0.3333, 0.3758], ["Ga", 0.8333, 0.6667, 0.3758], ["Ga", 0.8333, 0.1667, 0.3758], ["N", 0.1667, 0.6667, 0.3621], ["N", 0.3333, 1.0, 0.3621], ["N", 0.1667, 0.1667, 0.3621], ["N", 0.3333, 0.5, 0.3621], ["N", 0.5, 0.8333, 0.3621], ["N", 0.5, 0.3333, 0.3621], ["N", 0.6667, 0.6667, 0.3621], ["N", 0.8333, 1.0, 0.3621], ["N", 0.6667, 0.1667, 0.3621], ["N", 0.8333, 0.5, 0.3621], ["N", 0.0, 0.8333, 0.3621], ["N", 1.0, 0.3333, 0.3621], ["H", 0.3333, 1.0, 0.3404], ["H", 0.1667, 0.1667, 0.3404], ["H", 0.3333, 0.5, 0.3404], ["H", 0.5, 0.8333, 0.3404], ["H", 0.6667, 0.6667, 0.3404], ["H", 0.6667, 0.1667, 0.3404], ["H", 0.8333, 0.5, 0.3404], ["H", 0.0, 0.8333, 0.3404], ["H", 1.0, 0.3333, 0.3404], ["Ga", 0.9968, 0.5039, 0.001], ["Ga", 0.1701, 0.8347, 0.9938], ["Ga", 0.0001, 0.0181, 0.0022], ["Ga", 0.1543, 0.3246, 0.0023], ["Ga", 0.3367, 0.6707, 0.9992], ["Ga", 0.3219, 0.1661, 0.9977], ["Ga", 0.4971, 0.4951, 0.9983], ["Ga", 0.6693, 0.8448, 0.0006], ["Ga", 0.4968, 0.0009, 0.0015], ["Ga", 0.6687, 0.3343, 0.9985], ["Ga", 0.8301, 0.6712, 0.9982], ["Ga", 0.8574, 0.174, 0.0067], ["N", 0.1682, 0.6715, 0.0122], ["N", 0.329, 0.0023, 0.0122], ["N", 0.1686, 0.1702, 0.0169], ["N", 0.3287, 0.4965, 0.0116], ["N", 0.4988, 0.8352, 0.0144], ["N", 0.4983, 0.3284, 0.012], ["N", 0.6625, 0.6696, 0.0121], ["N", 0.8311, 0.9976, 0.0176], ["N", 0.6774, 0.1694, 0.0122], ["N", 0.8292, 0.5047, 0.0132], ["N", 0.002, 0.843, 0.0099], ["N", 0.0063, 0.3484, 0.0176], ["Ga", 0.1676, 0.6682, 0.0543], ["Ga", 0.331, 0.9999, 0.0542], ["Ga", 0.1677, 0.1669, 0.057], ["Ga", 0.3332, 0.4997, 0.0545], ["Ga", 0.4998, 0.833, 0.0556], ["Ga", 0.4992, 0.3323, 0.0543], ["Ga", 0.6664, 0.6669, 0.0544], ["Ga", 0.8327, 0.9981, 0.0578], ["Ga", 0.6672, 0.1671, 0.0552], ["Ga", 0.8324, 0.5004, 0.0549], ["Ga", 0.0012, 0.8345, 0.0537], ["Ga", 0.002, 0.3364, 0.0578], ["N", 0.0, 0.5, 0.0688], ["N", 0.1667, 0.8333, 0.0688], ["N", 0.0, 0.0, 0.0688], ["N", 0.1667, 0.3333, 0.0688], ["N", 0.3333, 0.6667, 0.0688], ["N", 0.3333, 0.1667, 0.0688], ["N", 0.5, 0.5, 0.0688], ["N", 0.6667, 0.8333, 0.0688], ["N", 0.5, 0.0, 0.0688], ["N", 0.6667, 0.3333, 0.0688], ["N", 0.8333, 0.6667, 0.0688], ["N", 0.8333, 0.1667, 0.0688], ["Ga", 0.0, 0.5, 0.1105], ["Ga", 0.1667, 0.8333, 0.1105], ["Ga", 0.0, 0.0, 0.1105], ["Ga", 0.1667, 0.3333, 0.1105], ["Ga", 0.3333, 0.6667, 0.1105], ["Ga", 0.3333, 0.1667, 0.1105], ["Ga", 0.5, 0.5, 0.1105], ["Ga", 0.6667, 0.8333, 0.1105], ["Ga", 0.5, 0.0, 0.1105], ["Ga", 0.6667, 0.3333, 0.1105], ["Ga", 0.8333, 0.6667, 0.1105], ["Ga", 0.8333, 0.1667, 0.1105], ["N", 0.1667, 0.6667, 0.1241], ["N", 0.3333, 1.0, 0.1241], ["N", 0.1667, 0.1667, 0.1241], ["N", 0.3333, 0.5, 0.1241], ["N", 0.5, 0.8333, 0.1241], ["N", 0.5, 0.3333, 0.1241], ["N", 0.6667, 0.6667, 0.1241], ["N", 0.8333, 1.0, 0.1241], ["N", 0.6667, 0.1667, 0.1241], ["N", 0.8333, 0.5, 0.1241], ["N", 0.0, 0.8333, 0.1241], ["N", 1.0, 0.3333, 0.1241], ["Ga", 0.1667, 0.6667, 0.1657], ["Ga", 0.3333, 1.0, 0.1657], ["Ga", 0.1667, 0.1667, 0.1657], ["Ga", 0.3333, 0.5, 0.1657], ["Ga", 0.5, 0.8333, 0.1657], ["Ga", 0.5, 0.3333, 0.1657], ["Ga", 0.6667, 0.6667, 0.1657], ["Ga", 0.8333, 1.0, 0.1657], ["Ga", 0.6667, 0.1667, 0.1657], ["Ga", 0.8333, 0.5, 0.1657], ["Ga", 0.0, 0.8333, 0.1657], ["Ga", 1.0, 0.3333, 0.1657], ["N", 0.0, 0.5, 0.1793], ["N", 0.1667, 0.8333, 0.1793], ["N", 0.0, 0.0, 0.1793], ["N", 0.1667, 0.3333, 0.1793], ["N", 0.3333, 0.6667, 0.1793], ["N", 0.3333, 0.1667, 0.1793], ["N", 0.5, 0.5, 0.1793], ["N", 0.6667, 0.8333, 0.1793], ["N", 0.5, 0.0, 0.1793], ["N", 0.6667, 0.3333, 0.1793], ["N", 0.8333, 0.6667, 0.1793], ["N", 0.8333, 0.1667, 0.1793], ["Ga", 0.0, 0.5, 0.2209], ["Ga", 0.1667, 0.8333, 0.2209], ["Ga", 0.0, 0.0, 0.2209], ["Ga", 0.1667, 0.3333, 0.2209], ["Ga", 0.3333, 0.6667, 0.2209], ["Ga", 0.3333, 0.1667, 0.2209], ["Ga", 0.5, 0.5, 0.2209], ["Ga", 0.6667, 0.8333, 0.2209], ["Ga", 0.5, 0.0, 0.2209], ["Ga", 0.6667, 0.3333, 0.2209], ["Ga", 0.8333, 0.6667, 0.2209], ["Ga", 0.8333, 0.1667, 0.2209], ["N", 0.1667, 0.6667, 0.2345], ["N", 0.3333, 1.0, 0.2345], ["N", 0.1667, 0.1667, 0.2345], ["N", 0.3333, 0.5, 0.2345], ["N", 0.5, 0.8333, 0.2345], ["N", 0.5, 0.3333, 0.2345], ["N", 0.6667, 0.6667, 0.2345], ["N", 0.8333, 1.0, 0.2345], ["N", 0.6667, 0.1667, 0.2345], ["N", 0.8333, 0.5, 0.2345], ["N", 0.0, 0.8333, 0.2345], ["N", 1.0, 0.3333, 0.2345], ["H", 0.3333, 1.0, 0.2562], ["H", 0.1667, 0.1667, 0.2562], ["H", 0.3333, 0.5, 0.2562], ["H", 0.5, 0.8333, 0.2562], ["H", 0.6667, 0.6667, 0.2562], ["H", 0.6667, 0.1667, 0.2562], ["H", 0.8333, 0.5, 0.2562], ["H", 0.0, 0.8333, 0.2562], ["H", 1.0, 0.3333, 0.2562], ["O", 0.9261, 0.7054, 0.9008], ["N", 0.1725, 0.8175, 0.9534], ["Sm", 0.2047, 0.9742, 0.7289], ["Sm", 0.3564, 0.0222, 0.6629], ["O", 0.577, 0.1072, 0.7611], ["Sm", 0.512, 0.9414, 0.7968], ["O", 0.0057, 0.5056, 0.9041], ["Sm", 0.445, 0.1115, 0.8588], ["O", 0.3151, 0.1951, 0.744], ["O", 0.0231, 0.9743, 0.807], ["Sm", 0.6971, 0.3431, 0.6721], ["Sm", 0.4682, 0.2365, 0.7772], ["N", 0.9479, 0.1656, 0.8636], ["O", 0.7871, 0.6123, 0.7299], ["O", 0.3952, 0.391, 0.7965], ["N", 0.9896, 0.174, 0.9741], ["O", 0.691, 0.8689, 0.6335], ["N", 0.4569, 0.7988, 0.7564], ["O", 0.004, 0.9397, 0.7417], ["Sm", 0.0869, 0.5441, 0.8034], ["O", 0.7629, 0.9798, 0.7292], ["N", 0.6166, 0.5468, 0.8394], ["O", 0.8881, 0.3325, 0.8042], ["O", 0.245, 0.7397, 0.8303], ["N", 0.5941, 0.7511, 0.8958], ["Sm", 0.1789, 0.8872, 0.8118], ["O", 0.7407, 0.0122, 0.8032], ["Sm", 0.2227, 0.6871, 0.7369], ["Sm", 0.8027, 0.2902, 0.7616], ["Sm", 0.0878, 0.6935, 0.8712], ["O", 0.686, 0.3861, 0.7818], ["O", 0.5066, 0.491, 0.9594], ["O", 0.8362, 0.6761, 0.6366], ["Sm", 0.7934, 0.9801, 0.8931], ["O", 0.9651, 0.6683, 0.8104], ["O", 0.4714, 0.5484, 0.7411], ["O", 0.8408, 0.8272, 0.6875], ["Sm", 0.0493, 0.3949, 0.6701], ["Sm", 0.2413, 0.3515, 0.7381], ["O", 0.1776, 0.9319, 0.8585], ["O", 0.1542, 0.0012, 0.6852], ["Sm", 0.6928, 0.0528, 0.6544], ["Sm", 0.9736, 0.0619, 0.7016], ["O", 0.2103, 0.5677, 0.6971], ["Sm", 0.711, 0.6449, 0.8816], ["Nb", 0.1136, 0.1988, 0.9412], ["O", 0.0173, 0.2144, 0.745], ["N", 0.9821, 0.5327, 0.7543], ["Sm", 0.4229, 0.7429, 0.8602], ["Sm", 0.0572, 0.0431, 0.8506], ["Sm", 0.721, 0.7919, 0.8182], ["Sm", 0.0047, 0.848, 0.9362], ["Sm", 0.6823, 0.7454, 0.7265], ["Sm", 0.7244, 0.1283, 0.9517], ["Sm", 0.1644, 0.5674, 0.9365], ["Sm", 0.3747, 0.3637, 0.6636], ["Sm", 0.6682, 0.6929, 0.6578], ["O", 0.3384, 0.8698, 0.7024], ["Sm", 0.0044, 0.7765, 0.6699], ["N", 0.1666, 0.4967, 0.6271], ["Sm", 0.5529, 0.6926, 0.9414], ["O", 0.3653, 0.1961, 0.6378], ["O", 0.7076, 0.0989, 0.91], ["N", 0.2631, 0.181, 0.9591], ["Sm", 0.7703, 0.4594, 0.8228], ["O", 0.8362, 0.6744, 0.9587], ["O", 0.3034, 0.4961, 0.8528], ["O", 0.4163, 0.1106, 0.9063], ["N", 0.1718, 0.3685, 0.9223], ["O", 0.4958, 0.7213, 0.8136], ["O", 0.1873, 0.8368, 0.7664], ["Nb", 0.9002, 0.5405, 0.7196], ["O", 0.9927, 0.0312, 0.9183], ["O", 0.847, 0.861, 0.8596], ["O", 0.771, 0.3419, 0.7175], ["O", 0.0605, 0.7356, 0.7133], ["O", 0.6558, 0.2693, 0.8468], ["O", 0.5843, 0.4596, 0.6774], ["O", 0.3454, 0.252, 0.8513], ["O", 0.6947, 0.8938, 0.962], ["O", 0.466, 0.542, 0.6343], ["O", 0.9303, 0.5175, 0.6776], ["O", 0.5499, 0.7814, 0.6882], ["Sm", 0.7811, 0.1687, 0.8373], ["O", 0.645, 0.461, 0.9084], ["Sm", 0.3561, 0.7285, 0.669], ["Sm", 0.9283, 0.735, 0.7668], ["N", 0.7751, 0.2706, 0.6301], ["O", 0.6705, 0.315, 0.9582], ["O", 0.5468, 0.9696, 0.8483], ["O", 0.3978, 0.0631, 0.8092], ["O", 0.3666, 0.6855, 0.9596], ["Sm", 0.084, 0.3843, 0.8765], ["Nb", 0.4374, 0.6345, 0.7732], ["Nb", 0.4177, 0.4294, 0.8351], ["O", 0.5089, 0.0158, 0.9627], ["O", 0.0024, 0.492, 0.8484], ["O", 0.4621, 0.933, 0.6356], ["O", 0.2798, 0.736, 0.8962], ["N", 0.2417, 0.5295, 0.7713], ["Sm", 0.8372, 0.5038, 0.9309], ["O", 0.1928, 0.3056, 0.6917], ["Sm", 0.4835, 0.2996, 0.934], ["O", 0.9041, 0.1677, 0.673], ["Sm", 0.9021, 0.0213, 0.77], ["Sm", 0.5635, 0.9844, 0.7212], ["Sm", 0.3685, 0.919, 0.9279], ["N", 0.573, 0.1173, 0.6826], ["N", 0.7465, 0.7696, 0.7738], ["O", 0.1752, 0.8304, 0.6391], ["O", 0.9777, 0.4716, 0.9627]]}, "structure_after_r2scan": {"lattice_angstrom": [[9.567, 5.524, 0.0], [-9.567, 5.524, 0.0], [0.0, 0.0, 47.023]], "sites_fractional": [["Ga", 0.0125, 0.4947, 0.5991], ["Ga", 0.1663, 0.8288, 0.598], ["Ga", 0.9975, 0.0034, 0.5905], ["Ga", 0.1648, 0.3506, 0.5967], ["Ga", 0.316, 0.643, 0.5955], ["Ga", 0.3414, 0.1728, 0.5963], ["Ga", 0.4988, 0.5045, 0.5957], ["Ga", 0.666, 0.8325, 0.5938], ["Ga", 0.4878, 0.9802, 0.5948], ["Ga", 0.6833, 0.3228, 0.5982], ["Ga", 0.8333, 0.66, 0.5971], ["Ga", 0.8251, 0.1807, 0.596], ["N", 0.1644, 0.6675, 0.5819], ["N", 0.3281, 0.9989, 0.5834], ["N", 0.1687, 0.1745, 0.5856], ["N", 0.3337, 0.4927, 0.5795], ["N", 0.4898, 0.8148, 0.5819], ["N", 0.5132, 0.3394, 0.5849], ["N", 0.6703, 0.6657, 0.5824], ["N", 0.8336, 0.0098, 0.5826], ["N", 0.6495, 0.1487, 0.5802], ["N", 0.8426, 0.4981, 0.584], ["N", 0.9998, 0.8349, 0.5841], ["N", 0.9953, 0.3286, 0.5808], ["Ga", 0.1659, 0.6664, 0.5413], ["Ga", 0.3327, 0.9995, 0.5418], ["Ga", 0.1688, 0.1704, 0.5417], ["Ga", 0.3338, 0.4999, 0.5398], ["Ga", 0.4979, 0.8305, 0.5411], ["Ga", 0.5038, 0.3353, 0.5426], ["Ga", 0.667, 0.6658, 0.5414], ["Ga", 0.8322, 0.0024, 0.5408], ["Ga", 0.6644, 0.1648, 0.5403], ["Ga", 0.8352, 0.4993, 0.5425], ["Ga", 0.0002, 0.8315, 0.5416], ["Ga", 0.9994, 0.3333, 0.5406], ["N", 0.0, 0.5, 0.5278], ["N", 0.1667, 0.8333, 0.5278], ["N", 0.0, 0.0, 0.5278], ["N", 0.1667, 0.3333, 0.5278], ["N", 0.3333, 0.6667, 0.5278], ["N", 0.3333, 0.1667, 0.5278], ["N", 0.5, 0.5, 0.5278], ["N", 0.6667, 0.8333, 0.5278], ["N", 0.5, 0.0, 0.5278], ["N", 0.6667, 0.3333, 0.5278], ["N", 0.8333, 0.6667, 0.5278], ["N", 0.8333, 0.1667, 0.5278], ["Ga", 0.0, 0.5, 0.4862], ["Ga", 0.1667, 0.8333, 0.4862], ["Ga", 0.0, 0.0, 0.4862], ["Ga", 0.1667, 0.3333, 0.4862], ["Ga", 0.3333, 0.6667, 0.4862], ["Ga", 0.3333, 0.1667, 0.4862], ["Ga", 0.5, 0.5, 0.4862], ["Ga", 0.6667, 0.8333, 0.4862], ["Ga", 0.5, 0.0, 0.4862], ["Ga", 0.6667, 0.3333, 0.4862], ["Ga", 0.8333, 0.6667, 0.4862], ["Ga", 0.8333, 0.1667, 0.4862], ["N", 0.1667, 0.6667, 0.4726], ["N", 0.3333, 1.0, 0.4726], ["N", 0.1667, 0.1667, 0.4726], ["N", 0.3333, 0.5, 0.4726], ["N", 0.5, 0.8333, 0.4726], ["N", 0.5, 0.3333, 0.4726], ["N", 0.6667, 0.6667, 0.4726], ["N", 0.8333, 1.0, 0.4726], ["N", 0.6667, 0.1667, 0.4726], ["N", 0.8333, 0.5, 0.4726], ["N", 0.0, 0.8333, 0.4726], ["N", 1.0, 0.3333, 0.4726], ["Ga", 0.1667, 0.6667, 0.431], ["Ga", 0.3333, 1.0, 0.431], ["Ga", 0.1667, 0.1667, 0.431], ["Ga", 0.3333, 0.5, 0.431], ["Ga", 0.5, 0.8333, 0.431], ["Ga", 0.5, 0.3333, 0.431], ["Ga", 0.6667, 0.6667, 0.431], ["Ga", 0.8333, 1.0, 0.431], ["Ga", 0.6667, 0.1667, 0.431], ["Ga", 0.8333, 0.5, 0.431], ["Ga", 0.0, 0.8333, 0.431], ["Ga", 1.0, 0.3333, 0.431], ["N", 0.0, 0.5, 0.4174], ["N", 0.1667, 0.8333, 0.4174], ["N", 0.0, 0.0, 0.4174], ["N", 0.1667, 0.3333, 0.4174], ["N", 0.3333, 0.6667, 0.4174], ["N", 0.3333, 0.1667, 0.4174], ["N", 0.5, 0.5, 0.4174], ["N", 0.6667, 0.8333, 0.4174], ["N", 0.5, 0.0, 0.4174], ["N", 0.6667, 0.3333, 0.4174], ["N", 0.8333, 0.6667, 0.4174], ["N", 0.8333, 0.1667, 0.4174], ["Ga", 0.0, 0.5, 0.3758], ["Ga", 0.1667, 0.8333, 0.3758], ["Ga", 0.0, 0.0, 0.3758], ["Ga", 0.1667, 0.3333, 0.3758], ["Ga", 0.3333, 0.6667, 0.3758], ["Ga", 0.3333, 0.1667, 0.3758], ["Ga", 0.5, 0.5, 0.3758], ["Ga", 0.6667, 0.8333, 0.3758], ["Ga", 0.5, 0.0, 0.3758], ["Ga", 0.6667, 0.3333, 0.3758], ["Ga", 0.8333, 0.6667, 0.3758], ["Ga", 0.8333, 0.1667, 0.3758], ["N", 0.1667, 0.6667, 0.3621], ["N", 0.3333, 1.0, 0.3621], ["N", 0.1667, 0.1667, 0.3621], ["N", 0.3333, 0.5, 0.3621], ["N", 0.5, 0.8333, 0.3621], ["N", 0.5, 0.3333, 0.3621], ["N", 0.6667, 0.6667, 0.3621], ["N", 0.8333, 1.0, 0.3621], ["N", 0.6667, 0.1667, 0.3621], ["N", 0.8333, 0.5, 0.3621], ["N", 0.0, 0.8333, 0.3621], ["N", 1.0, 0.3333, 0.3621], ["H", 0.3333, 1.0, 0.3404], ["H", 0.1667, 0.1667, 0.3404], ["H", 0.3333, 0.5, 0.3404], ["H", 0.5, 0.8333, 0.3404], ["H", 0.6667, 0.6667, 0.3404], ["H", 0.6667, 0.1667, 0.3404], ["H", 0.8333, 0.5, 0.3404], ["H", 0.0, 0.8333, 0.3404], ["H", 1.0, 0.3333, 0.3404], ["Ga", 0.9977, 0.5013, 0.0017], ["Ga", 0.1758, 0.8306, 0.9942], ["Ga", 0.0024, 0.0194, 0.0016], ["Ga", 0.1561, 0.3254, 0.0027], ["Ga", 0.3438, 0.6718, 0.9995], ["Ga", 0.3193, 0.1605, 0.9987], ["Ga", 0.4947, 0.49, 0.0002], ["Ga", 0.6711, 0.8472, 0.0007], ["Ga", 0.4994, 0.0035, 0.0028], ["Ga", 0.6696, 0.3339, 0.9997], ["Ga", 0.8305, 0.6743, 0.999], ["Ga", 0.8591, 0.173, 0.0074], ["N", 0.1714, 0.6675, 0.0126], ["N", 0.3292, 0.9996, 0.0132], ["N", 0.1691, 0.1708, 0.0173], ["N", 0.3294, 0.4961, 0.0128], ["N", 0.502, 0.838, 0.0149], ["N", 0.4974, 0.3236, 0.0131], ["N", 0.661, 0.6692, 0.0125], ["N", 0.8336, 0.997, 0.018], ["N", 0.6809, 0.171, 0.0134], ["N", 0.8311, 0.5069, 0.0133], ["N", 0.0052, 0.8434, 0.0099], ["N", 0.0076, 0.3466, 0.0182], ["Ga", 0.1681, 0.6678, 0.0543], ["Ga", 0.3309, 0.9995, 0.0545], ["Ga", 0.1675, 0.167, 0.0571], ["Ga", 0.3325, 0.4997, 0.0548], ["Ga", 0.5002, 0.8334, 0.0557], ["Ga", 0.4988, 0.3311, 0.0547], ["Ga", 0.6661, 0.6671, 0.0544], ["Ga", 0.833, 0.9979, 0.0578], ["Ga", 0.6679, 0.1676, 0.0554], ["Ga", 0.8327, 0.501, 0.0549], ["Ga", 0.002, 0.8352, 0.0534], ["Ga", 0.0021, 0.3362, 0.058], ["N", 0.0, 0.5, 0.0688], ["N", 0.1667, 0.8333, 0.0688], ["N", 0.0, 0.0, 0.0688], ["N", 0.1667, 0.3333, 0.0688], ["N", 0.3333, 0.6667, 0.0688], ["N", 0.3333, 0.1667, 0.0688], ["N", 0.5, 0.5, 0.0688], ["N", 0.6667, 0.8333, 0.0688], ["N", 0.5, 0.0, 0.0688], ["N", 0.6667, 0.3333, 0.0688], ["N", 0.8333, 0.6667, 0.0688], ["N", 0.8333, 0.1667, 0.0688], ["Ga", 0.0, 0.5, 0.1105], ["Ga", 0.1667, 0.8333, 0.1105], ["Ga", 0.0, 0.0, 0.1105], ["Ga", 0.1667, 0.3333, 0.1105], ["Ga", 0.3333, 0.6667, 0.1105], ["Ga", 0.3333, 0.1667, 0.1105], ["Ga", 0.5, 0.5, 0.1105], ["Ga", 0.6667, 0.8333, 0.1105], ["Ga", 0.5, 0.0, 0.1105], ["Ga", 0.6667, 0.3333, 0.1105], ["Ga", 0.8333, 0.6667, 0.1105], ["Ga", 0.8333, 0.1667, 0.1105], ["N", 0.1667, 0.6667, 0.1241], ["N", 0.3333, 1.0, 0.1241], ["N", 0.1667, 0.1667, 0.1241], ["N", 0.3333, 0.5, 0.1241], ["N", 0.5, 0.8333, 0.1241], ["N", 0.5, 0.3333, 0.1241], ["N", 0.6667, 0.6667, 0.1241], ["N", 0.8333, 1.0, 0.1241], ["N", 0.6667, 0.1667, 0.1241], ["N", 0.8333, 0.5, 0.1241], ["N", 0.0, 0.8333, 0.1241], ["N", 1.0, 0.3333, 0.1241], ["Ga", 0.1667, 0.6667, 0.1657], ["Ga", 0.3333, 1.0, 0.1657], ["Ga", 0.1667, 0.1667, 0.1657], ["Ga", 0.3333, 0.5, 0.1657], ["Ga", 0.5, 0.8333, 0.1657], ["Ga", 0.5, 0.3333, 0.1657], ["Ga", 0.6667, 0.6667, 0.1657], ["Ga", 0.8333, 1.0, 0.1657], ["Ga", 0.6667, 0.1667, 0.1657], ["Ga", 0.8333, 0.5, 0.1657], ["Ga", 0.0, 0.8333, 0.1657], ["Ga", 1.0, 0.3333, 0.1657], ["N", 0.0, 0.5, 0.1793], ["N", 0.1667, 0.8333, 0.1793], ["N", 0.0, 0.0, 0.1793], ["N", 0.1667, 0.3333, 0.1793], ["N", 0.3333, 0.6667, 0.1793], ["N", 0.3333, 0.1667, 0.1793], ["N", 0.5, 0.5, 0.1793], ["N", 0.6667, 0.8333, 0.1793], ["N", 0.5, 0.0, 0.1793], ["N", 0.6667, 0.3333, 0.1793], ["N", 0.8333, 0.6667, 0.1793], ["N", 0.8333, 0.1667, 0.1793], ["Ga", 0.0, 0.5, 0.2209], ["Ga", 0.1667, 0.8333, 0.2209], ["Ga", 0.0, 0.0, 0.2209], ["Ga", 0.1667, 0.3333, 0.2209], ["Ga", 0.3333, 0.6667, 0.2209], ["Ga", 0.3333, 0.1667, 0.2209], ["Ga", 0.5, 0.5, 0.2209], ["Ga", 0.6667, 0.8333, 0.2209], ["Ga", 0.5, 0.0, 0.2209], ["Ga", 0.6667, 0.3333, 0.2209], ["Ga", 0.8333, 0.6667, 0.2209], ["Ga", 0.8333, 0.1667, 0.2209], ["N", 0.1667, 0.6667, 0.2345], ["N", 0.3333, 1.0, 0.2345], ["N", 0.1667, 0.1667, 0.2345], ["N", 0.3333, 0.5, 0.2345], ["N", 0.5, 0.8333, 0.2345], ["N", 0.5, 0.3333, 0.2345], ["N", 0.6667, 0.6667, 0.2345], ["N", 0.8333, 1.0, 0.2345], ["N", 0.6667, 0.1667, 0.2345], ["N", 0.8333, 0.5, 0.2345], ["N", 0.0, 0.8333, 0.2345], ["N", 1.0, 0.3333, 0.2345], ["H", 0.3333, 1.0, 0.2562], ["H", 0.1667, 0.1667, 0.2562], ["H", 0.3333, 0.5, 0.2562], ["H", 0.5, 0.8333, 0.2562], ["H", 0.6667, 0.6667, 0.2562], ["H", 0.6667, 0.1667, 0.2562], ["H", 0.8333, 0.5, 0.2562], ["H", 0.0, 0.8333, 0.2562], ["H", 1.0, 0.3333, 0.2562], ["O", 0.9344, 0.7134, 0.9034], ["N", 0.1816, 0.801, 0.9544], ["Sm", 0.2261, 0.972, 0.7278], ["Sm", 0.3516, 0.014, 0.6601], ["O", 0.569, 0.0964, 0.7589], ["Sm", 0.4973, 0.9266, 0.7953], ["O", 0.0024, 0.4988, 0.906], ["Sm", 0.447, 0.1072, 0.8594], ["O", 0.3207, 0.1957, 0.7407], ["O", 0.0314, 0.9923, 0.8104], ["Sm", 0.6941, 0.3422, 0.6708], ["Sm", 0.4802, 0.2424, 0.7747], ["N", 0.9405, 0.1659, 0.8665], ["O", 0.78, 0.5859, 0.7286], ["O", 0.3914, 0.3807, 0.7961], ["N", 0.9873, 0.1715, 0.9742], ["O", 0.6999, 0.8599, 0.631], ["N", 0.4707, 0.782, 0.7533], ["O", 0.0229, 0.9401, 0.7423], ["Sm", 0.1015, 0.5452, 0.8038], ["O", 0.7713, 0.9795, 0.7281], ["N", 0.6107, 0.5415, 0.838], ["O", 0.9013, 0.3309, 0.804], ["O", 0.2589, 0.7499, 0.8298], ["N", 0.5936, 0.7389, 0.8962], ["Sm", 0.1798, 0.8976, 0.8113], ["O", 0.7372, 0.0108, 0.7997], ["Sm", 0.2292, 0.6729, 0.7354], ["Sm", 0.818, 0.2625, 0.7604], ["Sm", 0.0916, 0.698, 0.8723], ["O", 0.7035, 0.3838, 0.7798], ["O", 0.4913, 0.4676, 0.9622], ["O", 0.8279, 0.6501, 0.6358], ["Sm", 0.7852, 0.9736, 0.8944], ["O", 0.9755, 0.6741, 0.81], ["O", 0.4805, 0.5305, 0.7424], ["O", 0.8435, 0.8147, 0.6876], ["Sm", 0.0388, 0.3775, 0.6688], ["Sm", 0.2425, 0.3496, 0.736], ["O", 0.1881, 0.9334, 0.8595], ["O", 0.1535, 0.9902, 0.6836], ["Sm", 0.6877, 0.0353, 0.6538], ["Sm", 0.9791, 0.0516, 0.7003], ["O", 0.2262, 0.5448, 0.696], ["Sm", 0.7143, 0.6387, 0.8807], ["Nb", 0.1136, 0.1943, 0.942], ["O", 0.0113, 0.2194, 0.7452], ["N", 0.9876, 0.5176, 0.7536], ["Sm", 0.4262, 0.7334, 0.8599], ["Sm", 0.0701, 0.0544, 0.8559], ["Sm", 0.7294, 0.795, 0.8177], ["Sm", 0.026, 0.8621, 0.9391], ["Sm", 0.6806, 0.7348, 0.7271], ["Sm", 0.7355, 0.1404, 0.9525], ["Sm", 0.1737, 0.5678, 0.9387], ["Sm", 0.358, 0.3548, 0.6618], ["Sm", 0.6648, 0.6826, 0.658], ["O", 0.3318, 0.8537, 0.6988], ["Sm", 0.0029, 0.7569, 0.6702], ["N", 0.1686, 0.494, 0.6259], ["Sm", 0.5794, 0.6794, 0.9431], ["O", 0.3601, 0.1928, 0.6351], ["O", 0.653, 0.0564, 0.9131], ["N", 0.2465, 0.1534, 0.9604], ["Sm", 0.7784, 0.4614, 0.8221], ["O", 0.8267, 0.6872, 0.9595], ["O", 0.2939, 0.4891, 0.8488], ["O", 0.402, 0.0922, 0.9071], ["N", 0.1834, 0.3644, 0.9236], ["O", 0.4965, 0.7126, 0.812], ["O", 0.214, 0.8337, 0.7667], ["Nb", 0.8996, 0.5188, 0.7198], ["O", 0.0021, 0.0372, 0.9166], ["O", 0.8538, 0.8619, 0.8609], ["O", 0.7905, 0.3199, 0.7142], ["O", 0.0561, 0.7217, 0.7157], ["O", 0.6633, 0.2734, 0.849], ["O", 0.5692, 0.4514, 0.6771], ["O", 0.339, 0.2485, 0.8529], ["O", 0.7016, 0.9006, 0.9626], ["O", 0.4576, 0.5425, 0.6325], ["O", 0.9394, 0.5163, 0.6773], ["O", 0.5579, 0.7945, 0.6845], ["Sm", 0.7807, 0.1643, 0.8366], ["O", 0.6395, 0.463, 0.9117], ["Sm", 0.3494, 0.7125, 0.6648], ["Sm", 0.9391, 0.7226, 0.764], ["N", 0.7817, 0.2725, 0.6288], ["O", 0.6729, 0.3177, 0.96], ["O", 0.5566, 0.9655, 0.8486], ["O", 0.4068, 0.0726, 0.8091], ["O", 0.3889, 0.6865, 0.9609], ["Sm", 0.0874, 0.3877, 0.8774], ["Nb", 0.4419, 0.621, 0.7731], ["Nb", 0.4128, 0.4213, 0.8344], ["O", 0.5132, 0.0326, 0.9648], ["O", 0.0005, 0.4942, 0.8487], ["O", 0.4621, 0.9239, 0.6325], ["O", 0.279, 0.7175, 0.8965], ["N", 0.2492, 0.5208, 0.7704], ["Sm", 0.8414, 0.5118, 0.9333], ["O", 0.1732, 0.2798, 0.6902], ["Sm", 0.4754, 0.2822, 0.9356], ["O", 0.9099, 0.146, 0.6665], ["Sm", 0.9191, 0.0234, 0.7712], ["Sm", 0.5661, 0.9762, 0.7193], ["Sm", 0.4017, 0.9126, 0.927], ["N", 0.5665, 0.1149, 0.6805], ["N", 0.7608, 0.7664, 0.7731], ["O", 0.1727, 0.8099, 0.6369], ["O", 0.9735, 0.4545, 0.9642]]}, "definitions": "The barrier for holes is the channel's valence edge less the insulator's, and that for electrons is the insulator's conduction edge less the channel's. By our own rule, the glass's valence edge passes over one filled level for every 20 anions, which in oxides usually puts it 0.2 to 0.7 eV under the highest, and with nitrogen can put it further. Its conduction edge passes over up to as many empty levels that are spread over fewer than ten atoms.", "run_times": ["r²SCAN and HSE06 on the channel's crystal in our DFT code (4 atoms): 11 s on 16 vCPUs (Intel Xeon).", "melt, quench and vibrations of the glass with PET-MAD, 6 runs (98 atoms): 893 to 1,673 s each on 4 vCPUs (Intel Xeon).", "r²SCAN relaxation of the glass in our DFT code, 6 runs (98 atoms): 257 to 866 s each on 16 vCPUs (AMD EPYC, Intel Xeon).", "levels of the glass in our DFT code, once with HSE06 and twice with dielectric-dependent PBE0, 6 runs (98 atoms): 407 to 1,509 s each on 16 vCPUs (Intel Xeon).", "melt and quench of the insulator on the channel with PET-MAD, 10 runs (279 atoms): 781 to 1,547 s each on 16 vCPUs (AMD EPYC, Intel Xeon).", "r²SCAN relaxation of the stack in our DFT code, 10 runs (369 atoms): 558 to 919 s each on 16 vCPUs (AMD EPYC, Intel Xeon)."]}